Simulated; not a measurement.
{"property": "formation energy and charge levels of a defect in a 2D semiconductor or insulator", "host": "monolayer MoSSe (Janus 2H)", "formula": "MoSSe", "defect": "Mn on a site of Mo", "symbol": "Mn_Mo", "series": ["Atoms on a site of Mo, in monolayer MoSSe, with what is put in changing", "Monolayers with Mn on the site of a cation, with the host changing"], "method": "Plane-wave PAW DFT in our DFT code, on a free-standing monolayer that repeats only in its plane, with no symmetry and no vibrations. r²SCAN+rVV10 made 81 rough relaxations in a cell of 48 sites at one k-point, from different sites, remade bonds, random moves and net spins, and from the lowest neutral shapes among 120 relaxations in a learned potential. The search had no starts from the learned potential PET-MAD. In 3,051 other cases its starts gave a neutral form over 0.1 eV (4% of a typical gap) below the other first starts' in 1.0%, and such a form of another defect in 2.4%. That test covered only neutral states. r²SCAN+rVV10 relaxed the lowest few at each charge in the main cell of 108 sites at Γ, and HSE06, which has no dispersion here, relaxed the lowest few of those, and each charge's shape at the next. r²SCAN+rVV10 also tried HSE06's lowest. rev-vdW-DF2 relaxed only r²SCAN+rVV10's lowest, or failing that HSE06's. Each of these three functionals has its own lattice, which is held. Forces were brought under 0.025 eV/Å. The charges from −2 to +2 were tried. The screened hybrid is a single point on HSE06's structure. It is r²SCAN with a share of exact exchange that follows the sheet's calculated screening, from 6% at short range to 100% at long range. Spin–orbit coupling is only in the values that name it, which are single points with any moment along the normal. Each listed charge's lowest state in the main cell was tested by our DFT code's search for lower electronic states. A charged cell is corrected to a lone defect by our own form of the dielectric-slab correction (after Komsa and others, Phys. Rev. X 4, 031044), with r²SCAN+rVV10's static polarisabilities and the far atoms' potentials.", "lab_check_and_known_error": "This kind missed its lab check for levels, sites and ionisation energies, and passed it for the type of doping. The levels were measured by tunnelling in Mo and W dichalcogenides on substrates, while these sheets are free, and are themselves uncertain by 0.1 to 0.35 eV. With spin–orbit shifts added, HSE06's one-electron levels missed 21 measured depths by 0.30 eV on average (14% of the gap, against a mark of 10%), mostly by being shallower, and ordered 87% of clearly different pairs rightly. Its charge transition levels missed 12 by 0.29 eV (15%), the screened hybrid's by 0.27 (14%), and both ordered only 55% rightly. HSE06 had the measured type of doping in 24 of 26 cases, and the site, shape or spin in 10 of 14, some of them measured on thicker crystals, and two hosts' ionisation energies missed by 3% on average. Before doubtful measurements were set aside those were 25 of 29, 10 of 15 and, for three hosts, 6%. No formation energy was checked against a measurement. In r²SCAN+rVV10, and mostly in Mo and W dichalcogenides, a cell about twice as large moved formation energies and levels by 0.02 eV on average (under 1% of the mean energy or gap), though a shallow carrier's can move by 0.2. In that functional VASP repeated 49 formation energies to 0.02 eV on average (0.7% of their mean size), and 99 levels to under 0.01 eV (0.3% of the gap). In 59 cases from across this kind, a search with three times the starts found an HSE06 state that was over 0.1 eV lower (4% of a typical gap) at 10 of 195 charges, by up to 0.85 eV, though at none in a Mo or W dichalcogenide.", "definitions": "A defect counts as named while its guests stay near their sites and no other atom leaves its own by most of a bond. Other defects of the same atoms, such as swaps, weren't searched in full. Charge transition levels are thermodynamic, between the lowest shapes and spins found at each charge, and include the weakly screened energy of charging a sheet in vacuum. Of the band gaps, only the screened hybrid's and G₀W₀'s have that energy too, so a level just beyond another method's edge (a negative depth) can be inside a free sheet's gap. The screened hybrid's depths can be a few tenths of an eV too large, as its gap is mostly wider than G₀W₀'s and lacks spin–orbit coupling. A substrate or a dielectric would narrow the gap, and make donors and acceptors shallower. A carrier spreads over the cell if its mean weight on the outer half of the atoms is over 60% of that on all. A charge that is only such a carrier isn't counted, and a method that doesn't hold a charge has no value for its levels. A defect that is positive at mid-gap acts as a donor, and one that is negative as an acceptor, while a neutral one may still be a deep trap. There two charges are given where a level lies within 0.1 eV, and a neutral defect's spread carrier counts as given up. The screening length is 2π times the in-plane polarisability. One-electron levels are Kohn–Sham eigenvalues above that method's valence band, aligned by the far atoms with no charge correction. They're among the ten bands on either side of the last filled one, less those that spread over the cell. Without spin or spin–orbit coupling each holds two electrons. HSE06's solid reservoirs have r²SCAN+rVV10's cells, which are scaled to its own minimum unless they hold layers, chains or molecules. In a limit that is rich in one of the host's elements, the monolayer sets the other's, and no further compound is considered. A method in which the monolayer is unstable against its elements has no such limits. Heights count from the bent sheet, and nearest atoms are in Å from the defect's middle, with z along the normal. Moments are Hirshfeld's. A small v is a vacancy.", "notes": ["The functionals differ over magnetic metals, and HSE06 suits them least, so formation energies from metallic Mn are less sure, though the levels don't rest on that. In HSE06, r²SCAN+rVV10 and rev-vdW-DF2 that metal has 4.0, 2.8 and 0.5 μB, and a cohesion of 2.3, 3.3 and 4.0 eV an atom.", "Mn_Mo(+1) has opposed moments in HSE06, which favours them, so it may be a broken-symmetry stand-in for the true spin state. Its largest moment is 3.0 μB there, and 2.0 in r²SCAN+rVV10.", "Mn_Mo(+1) ended with other moments in rev-vdW-DF2 than it started with.", "Mn_Mo(0) has opposed moments in HSE06, which favours them, so it may be a broken-symmetry stand-in for the true spin state. Its largest moment is 3.0 μB there, and 2.1 in r²SCAN+rVV10.", "Mn_Mo(0) ended with other moments in rev-vdW-DF2 than it started with.", "Mn_Mo(-1) has opposed moments in HSE06, which favours them, so it may be a broken-symmetry stand-in for the true spin state. Its largest moment is 3.0 μB there, and 2.3 in r²SCAN+rVV10.", "At the charge +2, r²SCAN+rVV10 didn't hold a further hole at the defect."], "host_values": {"vacuum": "Energies count from the mean of the two faces' vacuum levels. In HSE06 that of the S face, at positive z, lies 0.78 eV above the Se face's.", "lattice_constants_Å": {"HSE06": [3.215], "r²SCAN+rVV10": [3.237], "rev-vdW-DF2": [3.236]}, "bonds_in_HSE06_Å": {"Mo–S": [2.4], "Mo–Se": [2.5]}, "band_gap_eV": {"HSE06": 2.1, "screened hybrid": 2.59, "r²SCAN+rVV10": 1.67, "rev-vdW-DF2": 1.61, "r²SCAN+rVV10 with spin–orbit coupling": 1.6, "G₀W₀ from r²SCAN, on HSE06's structure": 2.33}, "valence_band_from_the_vacuum_eV": {"HSE06": -6.07, "screened hybrid": -6.33, "r²SCAN+rVV10": -5.88, "rev-vdW-DF2": -5.86, "r²SCAN+rVV10 with spin–orbit coupling": -5.82}, "static_screening_length_in_r²SCAN+rVV10_Å": 46.3, "formation_energy_eV_per_formula_unit": {"HSE06": -2.58, "r²SCAN+rVV10": -2.38, "rev-vdW-DF2": -2.23}}, "formation_energy_when_neutral_eV": {"from α-Mn and bcc Mo": {"HSE06": 2.61, "r²SCAN+rVV10": 1.89, "rev-vdW-DF2": 1.76}}, "charge_with_the_Fermi_level_at_mid_gap": {"HSE06": "0", "screened hybrid": "0", "r²SCAN+rVV10": "0", "rev-vdW-DF2": "0"}, "charges_stable_within_the_gap": {"HSE06": [1, 0, -1], "screened hybrid": [1, 0, -1]}, "charge_transition_levels": [{"transition": "(+1/0)", "from_the_vacuum_eV": {"HSE06": -5.42, "screened hybrid": -5.41, "r²SCAN+rVV10": -5.42, "rev-vdW-DF2": -5.29, "r²SCAN+rVV10 with spin–orbit coupling": -5.42}, "above_the_valence_band_eV": {"HSE06": 0.64, "screened hybrid": 0.92, "r²SCAN+rVV10": 0.46, "rev-vdW-DF2": 0.58, "r²SCAN+rVV10 with spin–orbit coupling": 0.4}, "below_the_conduction_band_eV": {"HSE06": 1.46, "screened hybrid": 1.67, "r²SCAN+rVV10": 1.21, "rev-vdW-DF2": 1.04, "r²SCAN+rVV10 with spin–orbit coupling": 1.2}}, {"transition": "(0/-1)", "from_the_vacuum_eV": {"HSE06": -4.58, "screened hybrid": -4.56, "r²SCAN+rVV10": -4.57, "rev-vdW-DF2": -4.43, "r²SCAN+rVV10 with spin–orbit coupling": -4.57}, "above_the_valence_band_eV": {"HSE06": 1.49, "screened hybrid": 1.77, "r²SCAN+rVV10": 1.31, "rev-vdW-DF2": 1.43, "r²SCAN+rVV10 with spin–orbit coupling": 1.25}, "below_the_conduction_band_eV": {"HSE06": 0.62, "screened hybrid": 0.82, "r²SCAN+rVV10": 0.36, "rev-vdW-DF2": 0.18, "r²SCAN+rVV10 with spin–orbit coupling": 0.35}}, {"transition": "(-1/-2)", "from_the_vacuum_eV": {"HSE06": -3.7, "screened hybrid": -3.65, "r²SCAN+rVV10": -3.64, "rev-vdW-DF2": -3.49, "r²SCAN+rVV10 with spin–orbit coupling": -3.64}, "above_the_valence_band_eV": {"HSE06": 2.37, "screened hybrid": 2.69, "r²SCAN+rVV10": 2.24, "rev-vdW-DF2": 2.37, "r²SCAN+rVV10 with spin–orbit coupling": 2.17}, "below_the_conduction_band_eV": {"HSE06": -0.27, "screened hybrid": -0.1, "r²SCAN+rVV10": -0.57, "rev-vdW-DF2": -0.76, "r²SCAN+rVV10 with spin–orbit coupling": -0.58}}], "agreement_of_the_methods": "HSE06, r²SCAN+rVV10 and rev-vdW-DF2 agree on the sign of the formation energy from the elements, and span 0.85 eV, or 33% of the largest. HSE06, screened hybrid, r²SCAN+rVV10 and rev-vdW-DF2 agree on its charge at mid-gap. From the vacuum, the 4 functionals' (+1/0) levels span 0.13 eV, or 6% of HSE06's gap. From the vacuum, the 4 functionals' (0/-1) levels span 0.15 eV, or 7% of HSE06's gap. From the vacuum, the 4 functionals' (-1/-2) levels span 0.21 eV, or 10% of HSE06's gap.", "states": [{"charge": 1, "method": "HSE06", "net_spin_μB": 0, "structure": "One Mn lies on a site of Mo, with 3 S at 2.34 Å, 3 Se at 2.47 Å and 6 Mo at 3.25 Å.", "largest_moments_μB": ["Mn 2.95", "Mo -0.32", "Mo -0.32", "Mo -0.32", "Mo -0.32", "Mo -0.32", "Mo -0.32"], "Bader_charges_e": ["Mn +1.03"], "one_electron_levels_in_the_gap_eV": {"HSE06": ["1.31 (×2): up, empty, 56% on Mo, 22% on Se, 15% on S, 7% on Mn", "1.37: up, empty, 65% on Mo, 16% on S, 14% on Se, 5% on Mn", "1.54 (×2): up, empty, 34% on Se, 31% on S, 25% on Mn, 10% on Mo", "1.87: down, empty, 78% on Mo, 11% on Se, 10% on S"], "r²SCAN+rVV10 with spin–orbit coupling": ["0.81: empty", "0.87 (×2): empty", "1.30 (×2): empty", "1.50: empty"]}, "charge_correction_eV": 0.73, "nearest_atoms": ["Mn 0.00 0.00 0.13", "S -1.59 -0.92 1.58", "S 0.00 1.83 1.59", "S 1.59 -0.92 1.58", "Se 0.00 1.83 -1.53", "Se -1.58 -0.91 -1.53", "Se 1.58 -0.91 -1.53", "Mo -1.62 2.82 0.11", "Mo 1.62 2.82 0.11", "Mo -3.25 0.00 0.11", "Mo -1.63 -2.81 0.11", "Mo 3.25 0.00 0.11", "Mo 1.63 -2.81 0.11"], "next_states_found": [{"higher_by_eV": {"HSE06": 0.41}, "net_spin_μB": 2, "structure": "One Mn lies 0.16 Å sideways from a site of Mo, with 3 S at 2.30 and 2.36 (×2) Å, 3 Se at 2.43 and 2.50 (×2) Å and 6 Mo at 3.14 (×2), 3.25 (×2) and 3.44 (×2) Å. Its moments are opposed (a broken-symmetry state), so this isn't a true gap between multiplets."}]}, {"charge": 0, "method": "HSE06", "net_spin_μB": 1, "structure": "One Mn lies 0.11 Å sideways from a site of Mo, with 3 S at 2.32 and 2.34 (×2) Å, 3 Se at 2.44 and 2.47 (×2) Å and 6 Mo at 3.18 (×2), 3.23 (×2) and 3.36 (×2) Å.", "largest_moments_μB": ["Mn 2.95", "Mo -0.31", "Mo -0.31", "Mo -0.31", "Mo -0.31", "Se -0.16", "Se -0.15"], "Bader_charges_e": ["Mn +1.05"], "one_electron_levels_in_the_gap_eV": {"HSE06": ["0.62: up, filled, 59% on Mo, 18% on Se, 17% on S, 6% on Mn", "1.46: up, empty, 62% on Mo, 16% on S, 16% on Se, 6% on Mn", "1.53: up, empty, 52% on Mo, 26% on Se, 14% on S, 8% on Mn", "1.73: up, empty, 33% on S, 33% on Se, 23% on Mn, 11% on Mo", "1.78: up, empty, 35% on Se, 28% on Mn, 27% on S, 11% on Mo", "0.25: down, filled, 62% on Mo, 17% on S, 13% on Se, 7% on Mn"], "r²SCAN+rVV10 with spin–orbit coupling": ["0.19: filled", "0.61: filled", "0.98: empty", "1.12: empty", "1.43: empty", "1.54: empty"]}, "nearest_atoms": ["Mn 0.00 0.00 0.12", "S 0.11 1.85 1.55", "S 1.65 -0.82 1.56", "S -1.55 -0.89 1.60", "Se 0.12 1.84 -1.52", "Se 1.65 -0.82 -1.52", "Se -1.55 -0.89 -1.55", "Mo -1.57 -2.76 0.11", "Mo -3.18 0.03 0.11", "Mo -1.51 2.86 0.11", "Mo 1.72 -2.73 0.11", "Mo 1.78 2.86 0.10", "Mo 3.36 0.12 0.10"], "next_states_found": [{"higher_by_eV": {"HSE06": 0.45}, "net_spin_μB": 3, "structure": "One Mn lies 0.14 Å sideways from a site of Mo, with 3 S at 2.30, 2.35 and 2.37 Å, 3 Se at 2.43, 2.48 and 2.51 Å and 6 Mo at 3.12, 3.19, 3.24, 3.34, 3.39 and 3.42 Å. Its moments are opposed (a broken-symmetry state), so this isn't a true gap between multiplets."}]}, {"charge": -1, "method": "HSE06", "net_spin_μB": 2, "structure": "One Mn lies 0.12 Å sideways from a site of Mo, with 3 S at 2.31 (×2) and 2.34 Å, 3 Se at 2.45 (×2) and 2.48 Å and 6 Mo at 3.15 (×2), 3.30 (×2) and 3.36 (×2) Å.", "largest_moments_μB": ["Mn 2.98", "Mo -0.27", "Mo -0.27", "Se -0.14", "Mo 0.10", "S -0.10", "Se -0.10"], "Bader_charges_e": ["Mn +1.09"], "one_electron_levels_in_the_gap_eV": {"HSE06": ["0.78: up, filled, 55% on Mo, 21% on Se, 18% on S, 7% on Mn", "0.83: up, filled, 62% on Mo, 17% on S, 16% on Se, 6% on Mn", "1.67: up, empty, 53% on Mo, 24% on Se, 15% on S, 8% on Mn", "1.93: up, empty, 33% on Se, 31% on S, 24% on Mn, 13% on Mo", "2.02: up, empty, 35% on Se, 28% on Mn, 24% on S, 13% on Mo", "0.11: down, filled, 64% on Mo, 16% on S, 14% on Se, 6% on Mn", "0.32: down, filled, 64% on Mo, 15% on S, 15% on Se, 7% on Mn", "0.40: down, filled, 59% on Mo, 19% on S, 13% on Se, 9% on Mn"], "r²SCAN+rVV10 with spin–orbit coupling": ["0.02: filled", "0.25: filled", "0.32: filled", "0.80 (×2): filled", "1.26: empty", "1.59: empty"]}, "charge_correction_eV": 0.73, "nearest_atoms": ["Mn 0.00 0.00 0.12", "S 1.62 -0.93 1.53", "S 0.13 1.80 1.58", "S -1.49 -1.01 1.58", "Se 1.62 -0.93 -1.51", "Se 0.13 1.79 -1.54", "Se -1.49 -1.01 -1.54", "Mo -1.48 2.77 0.11", "Mo -3.15 -0.10 0.11", "Mo 1.69 -2.90 0.10", "Mo 3.36 -0.02 0.10", "Mo 1.78 2.77 0.10", "Mo -1.51 -2.93 0.10", "S -3.09 1.78 1.60"], "next_states_found": [{"higher_by_eV": {"HSE06": 0.34}, "net_spin_μB": 4, "structure": "One Mn lies 0.09 Å along the normal and 0.27 Å sideways from a site of Mo, with 3 S at 2.30, 2.34 and 2.56 Å, 3 Se at 2.43, 2.47 and 2.82 Å and 6 Mo at 3.03, 3.07, 3.27, 3.36, 3.48 and 3.52 Å. Its moments are opposed (a broken-symmetry state), so this isn't a true gap between multiplets."}, {"higher_by_eV": {"HSE06": 0.43}, "net_spin_μB": 4, "structure": "One Mn lies 0.12 Å sideways from a site of Mo, with 3 S at 2.29 and 2.36 (×2) Å, 3 Se at 2.43 and 2.50 (×2) Å and 6 Mo at 3.17 (×2), 3.28 (×2) and 3.44 (×2) Å."}]}, {"charge": -2, "method": "HSE06", "net_spin_μB": 3, "structure": "One Mn lies on a site of Mo, with 3 S at 2.32 Å, 3 Se at 2.47 Å and 6 Mo at 3.28 Å.", "largest_moments_μB": ["Mn 3.08", "S -0.07", "S -0.07", "S -0.07", "Se -0.06", "Se -0.06", "Se -0.06"], "Bader_charges_e": ["Mn +1.14"], "one_electron_levels_in_the_gap_eV": {"HSE06": ["0.94: up, filled, 65% on Mo, 16% on S, 13% on Se, 6% on Mn", "1.06 (×2): up, filled, 52% on Mo, 24% on Se, 17% on S, 8% on Mn", "0.47 (×2): down, filled, 61% on Mo, 16% on Se, 15% on S, 8% on Mn", "0.57: down, filled, 57% on Mo, 21% on S, 12% on Se, 10% on Mn"], "r²SCAN+rVV10 with spin–orbit coupling": ["0.34: filled", "0.43: filled", "0.51: filled", "0.92: filled", "1.08 (×2): filled"]}, "charge_correction_eV": 2.96, "nearest_atoms": ["Mn 0.00 0.00 0.11", "S 0.00 1.82 1.54", "S 1.58 -0.91 1.54", "S -1.58 -0.91 1.54", "Se 1.59 -0.92 -1.54", "Se 0.00 1.83 -1.54", "Se -1.59 -0.92 -1.54", "Mo -1.65 2.84 0.09", "Mo 1.63 -2.85 0.09", "Mo 3.28 0.01 0.09", "Mo 1.65 2.84 0.09", "Mo -3.28 0.01 0.09", "Mo -1.63 -2.85 0.09"], "next_states_found": [{"higher_by_eV": {"HSE06": 0.33}, "net_spin_μB": 5, "structure": "One Mn lies 0.09 Å along the normal and 0.25 Å sideways from a site of Mo, with 3 S at 2.29, 2.35 and 2.56 Å, 3 Se at 2.42, 2.48 and 2.82 Å and 5 Mo at 3.05, 3.14, 3.21, 3.41 and 3.47 Å."}]}], "lowest_neutral_shapes_of_the_search": [{"method": "r²SCAN+rVV10, roughly, in the small cell", "above_the_lowest_eV": 0.0, "net_spin_μB": 1, "structure": "One Mn lies 0.12 Å sideways from a site of Mo, with 3 S at 2.30 and 2.33 (×2) Å, 3 Se at 2.42 and 2.45 (×2) Å and 6 Mo at 3.17 (×2), 3.24 (×2) and 3.39 (×2) Å."}, {"method": "r²SCAN+rVV10, roughly, in the small cell", "above_the_lowest_eV": 1.0, "net_spin_μB": 5, "structure": "One Mn lies 0.21 Å along the normal and 0.35 Å sideways from a site of Mo, with 3 S at 2.27 (×2) and 2.42 Å, 3 Se at 2.43, 2.45 and 3.08 Å and 4 Mo at 2.99 (×2) and 3.34 (×2) Å."}], "run_times": ["r²SCAN+rVV10 single point in our DFT code (48 atoms): 18 s on 4 vCPUs (AMD EPYC).", "r²SCAN+rVV10 rough relaxations of the search, up to eight in turn, in our DFT code, 20 runs (48 atoms): 28 to 1,818 s each on 4 vCPUs (AMD EPYC 9755).", "relaxations with a learned potential, and not DFT (48 atoms): 2 s on one shared H100.", "r²SCAN+rVV10 single point in our DFT code, 6 runs (108 atoms): 32 to 157 s each on 16 vCPUs (AMD EPYC, AMD EPYC 9755).", "r²SCAN+rVV10 relaxation in our DFT code, 12 runs (108 atoms): 179 to 430 s each on 16 vCPUs (AMD EPYC 9755).", "HSE06 single point in our DFT code (108 atoms): 18 s on one H200.", "HSE06 relaxation in our DFT code, 11 runs (108 atoms): 16 to 27 s each on one H100.", "HSE06 search for a lower electronic state in our DFT code, 4 runs (108 atoms): 43 to 55 s each on one H100.", "r²SCAN+rVV10 search for a lower electronic state in our DFT code, 4 runs (108 atoms): 377 to 505 s each on 16 vCPUs (AMD EPYC 9755, Intel Xeon Platinum 8488C).", "screened hybrid single point in our DFT code (108 atoms): 24 s on one H200.", "screened hybrid single point with a search for a lower electronic state in our DFT code, 4 runs (108 atoms): 80 to 93 s each on one H100.", "rev-vdW-DF2 single point in our DFT code (108 atoms): 30 s on 16 vCPUs (AMD EPYC).", "rev-vdW-DF2 relaxation with a search for a lower electronic state in our DFT code, 4 runs (108 atoms): 280 to 348 s each on 16 vCPUs (AMD EPYC 9755, Intel Xeon 6975P-C).", "r²SCAN+rVV10 spin–orbit single point in our DFT code (108 atoms): 14 s on one H200.", "r²SCAN+rVV10 spin–orbit single point with a search for a lower electronic state in our DFT code, 4 runs (108 atoms): 34 to 42 s each on one H100."]}